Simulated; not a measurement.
{"subject": "Segregation of S in place of Al to the coincidence interface of NiAl(110) with bcc Ta(110)", "series": ["Guests in place of Al at the coincidence interface of NiAl(110) with bcc Ta(110), in which the guest changes", "S in place of Al at the interfaces of NiAl (CsCl type), in which the other material or the faces that meet changes"], "method": "Plane-wave PAW r²SCAN, at a cutoff of 480 eV, with no spin–orbit coupling, zero-point energy or entropy. The periodic cell has 132 sites and one guest for every 0.70 nm² of the interface, 8.6 Å from its images. Its size is fixed, and its second interface, whose atoms are held, is 16.5 Å away across the NiAl. The learned potential PET-MAD proposed forms at the interface from 29 starts. r²SCAN relaxed 6 of those forms, mostly the likeliest to be lowest. The perfect crystal, in a cell of 128 sites, was searched likewise. Throughout, the perfect crystal included, the guest replaces one Al atom. It may prefer another sort of site, which isn't compared here. The interface has more symmetry than the whole cell, so some of the forms that were relaxed may be near copies. Only the lowest of any that match is listed. A guest beside a vacancy wasn't tried, and a large one may lie lower there. Nor was it tried on the sites of the Ta or inside that, where it may lie lower. Relaxations ran to 0.015 eV/Å, looser than the program's default, on 6 k-points with a Gaussian smearing of 0.25 eV. Each energy is a single point on 34 k-points, at a smearing of 0.15 eV, with a search for lower electronic states, extrapolated to no smearing. In those the program solves a few k-points and interpolates to the rest, which isn't its default, and the search's trials take a coarser mesh. The other cells' meshes are about as dense. The other methods are such single points on r²SCAN's lowest structures, scaled to their own volume of NiAl: PBEsol (360 eV, lengths × 0.9993) and RPBE (360 eV, lengths × 1.0186). Neighbours are an element's atoms up to 1.25 times as far as its nearest. A segregation energy is a form's energy less that of the guest's lowest form in the perfect crystal, so a negative one means that the interface binds it. Whether the guest would dissolve or precipitate isn't tested.", "known_errors": "In our tests on 6 cases at interfaces, twice the area moved the lowest segregation energy by 0.04 eV on average (8% of the mean size, and at most 0.11 eV), and the change in the work of separation by 0.07 eV on average (8% of the mean size, and at most 0.18 eV). Harder searches on other potentials found a form over 0.05 eV lower, in the bulk or at the interface, in none of 20 random cases, and on the faces in 4 of 20. None of those tests had a compound wire or SiO2. ", "lab_check": "Too few measurements could be compared to pass or fail our segregation energies at interfaces. Against the only one, a loosely measured enthalpy at Al's interface with Al₂O₃, r²SCAN bound the guest too weakly, by 57% of the measured size.", "clean_interface": {"method": "r²SCAN", "surface_cells_of_wire_and_partner": [2, 3], "angle_between_their_shortest_lattice_vectors_deg": 0.0, "wire_strain_percent": 0, "partner_principal_strains_percent": [0.1, 0.1], "wire_thickness_A": 16.5, "partner_thickness_A": 9.3, "wire_atoms_in_a_full_layer": 12, "wire_atoms_added_at_the_interface": 12, "wires_outer_layers": [{"atoms": 12, "spacing_from_the_partners_first_layer_A": 2.31}], "pairs_across_the_interface": {"Al-Ta": {"shortest_A": 2.77, "within_3.49_A": {"pairs_per_nm2": 25.9, "mean_A": 2.9}}, "Ni-Ta": {"shortest_A": 2.67, "within_3.53_A": {"pairs_per_nm2": 25.9, "mean_A": 2.96}}}, "work_of_separation_J_m2": 3.84, "parted_face": "The faces keep the interface's own arrangement or number of atoms, so they aren't both perfect.", "work_of_adhesion_against_a_perfect_face_J_m2": 3.85, "work_of_parting_one_layer_within_the_wire_J_m2": 3.53, "found_by": "learned potentials' searches over translations and the number of the wire's formula units, with the lowest forms relaxed in r²SCAN. The orientation and termination were chosen, and the interface was kept sharp."}, "in_the_perfect_crystal": [{"form": "in place of Al", "r²SCAN": {"site_without_the_guest": {"neighbours": "8 Ni at a mean 2.48 Å and 6 Al at a mean 2.86 Å", "Voronoi_volume_A3": 11.7}, "guest_to_neighbours_A": {"Ni": [2.27, 2.28, 2.42, 2.43, 2.45, 2.47, 2.7, 2.74], "Al": [2.77, 2.78, 2.91, 2.95, 3.06, 3.07]}, "guest_Voronoi_volume_A3": 11.6, "largest_move_of_the_host_A": 0.08, "guest_Bader_charge_e": -0.79}}], "at_the_interface": [{"form": "off its site, 0.2 Å from the plane, with one Al site (the roomiest) left empty 2.1 Å away", "r²SCAN": {"site_without_the_guest": {"neighbours": "6 Ni at a mean 2.48 Å, 3 Ta at a mean 2.90 Å and 4 Al at a mean 2.85 Å", "Voronoi_volume_A3": 12.9}, "guest_off_that_site_A": 2.13, "guest_to_neighbours_A": {"Ni": [2.08, 2.1], "Ta": [2.36, 2.45, 2.55, 2.68], "Al": [2.59, 2.92]}, "guest_Voronoi_volume_A3": 13.3, "largest_move_of_the_host_A": 0.42, "guest_Bader_charge_e": -1.34, "segregation_energy_eV": -1.79}}, {"form": "in place of Al, 3.2 Å from the plane (the tightest site)", "r²SCAN": {"site_without_the_guest": {"neighbours": "8 Ni at a mean 2.48 Å and 6 Al at a mean 2.87 Å", "Voronoi_volume_A3": 11.7}, "guest_to_neighbours_A": {"Ni": [2.26, 2.26, 2.39, 2.4, 2.41, 2.42, 2.72, 2.73], "Al": [2.79, 2.79, 2.91, 2.92, 3.1, 3.12]}, "guest_Voronoi_volume_A3": 11.4, "largest_move_of_the_host_A": 0.09, "guest_Bader_charge_e": -0.81, "segregation_energy_eV": -0.1}}, {"form": "in place of Al, 3.2 Å from the plane", "r²SCAN": {"site_without_the_guest": {"neighbours": "8 Ni at a mean 2.49 Å and 6 Al at a mean 2.85 Å", "Voronoi_volume_A3": 11.9}, "guest_off_that_site_A": 0.36, "guest_to_neighbours_A": {"Ni": [2.28, 2.29, 2.29, 2.31, 2.74, 2.76, 2.79, 2.81], "Al": [2.6, 2.87, 2.91, 2.92, 2.94, 3.19]}, "guest_Voronoi_volume_A3": 12.0, "largest_move_of_the_host_A": 0.1, "guest_Bader_charge_e": -0.84, "segregation_energy_eV": -0.07}}], "lowest_form": {"segregation_energy_eV": {"r²SCAN": -1.79, "PBEsol": -1.54, "RPBE": -1.55}, "agreement": "The methods agree on the sign. In r²SCAN, PBEsol and RPBE the interface binds the guest. They span 0.25 eV, or 14% of the largest."}, "cohesion": {"method": "The cell is parted between its two materials by 13 Å of vacuum, with a dipole correction, and relaxed. The change in the work of separation is the guest's energy on the faces less that in its lowest form at the interface (Rice and Wang's measure), so a positive one strengthens it and a negative one embrittles it. This is ideal brittle parting, with no plasticity, and it matters only as far as the guest gathers there. r²SCAN relaxed 4 of the potential's forms on the faces. The two materials stay joined at the cell's second interface.", "lab_check": "This sort missed its lab check, of the sign of a guest's effect on adhesion. With the guest in the lowest form that counted on either face, r²SCAN (in some cases r²SCAN+rVV10) had the right sign in 12 of 13 cases where it lowers a measured adhesion, and in 6 of 11 where it raises one (3 of 11 before we found values on oxides' faces unsound, and stopped counting them). With the guest kept on the wire's face those were 9 of 13 and 9 of 11. Most of the measurements are loose, and a bare face can be far more reactive than a real one.", "doubts": ["Some of these results are doubtful; see the notes after them."], "with_the_guest_on_the_face_of_the_wire": {"form": "1.5 Å beyond the outermost plane of the face of NiAl, with one Al site left empty 2.8 Å away", "r²SCAN": {"site_without_the_guest": {"neighbours": "6 Ni at a mean 2.51 Å and 4 Al at a mean 2.89 Å"}, "guest_off_that_site_A": 2.83, "guest_to_neighbours_A": {"Ni": [2.2, 2.21], "Al": [2.26]}, "largest_move_of_the_host_A": 0.15, "guest_Bader_charge_e": -1.02, "change_in_work_function_eV": 0.25, "segregation_energy_eV": -2.22}, "change_in_work_of_separation_eV_per_guest": {"r²SCAN": -0.43, "PBEsol": -0.11, "RPBE": -0.6}, "at_this_coverage": {"r²SCAN": {"J_m2": -0.1, "percent_of_the_clean_work": -2.6}}, "agreement": "The methods agree on the sign. In r²SCAN, PBEsol and RPBE it lowers the work of this parting, which isn't the easiest. They span 0.49 eV, or 82% of the largest."}, "with_the_guest_on_the_face_of_the_other_material": {"form": "1.7 Å beyond the outermost plane of the face of Ta, with one Al site left empty on the other face", "r²SCAN": {"site_without_the_guest": {"neighbours": "6 Ni at a mean 2.51 Å and 4 Al at a mean 2.89 Å"}, "guest_to_neighbours_A": {"Ta": [2.41, 2.41, 2.82, 2.83]}, "largest_move_of_the_host_A": 0.12, "guest_Bader_charge_e": -1.1, "change_in_work_function_eV": 0.04, "segregation_energy_eV": -3.94}, "change_in_work_of_separation_eV_per_guest": {"r²SCAN": -2.15, "PBEsol": -1.68, "RPBE": -2.21}, "at_this_coverage": {"r²SCAN": {"J_m2": -0.5, "percent_of_the_clean_work": -12.9}}, "agreement": "The methods agree on the sign. In r²SCAN, PBEsol and RPBE it lowers the work of separation of the interface. They span 0.53 eV, or 24% of the largest."}, "notes_on_the_results": {"doubts": ["The clean NiAl parts more easily within itself, so this isn't where the joint would break, and its own atoms may also gain by staying on the other face."]}}, "structure": {"about": "The lowest form at the interface, relaxed in r²SCAN, in Å, from the guest outwards. The interface is normal to z.", "cell": [[8.591, 0.0, 0.0], [2.864, 8.099, 0.0], [1.908, 0.719, 25.813]], "atoms": "S 0.00 0.00 0.00; Ni -1.80 -0.28 -0.99; Ni 1.81 -0.29 -1.03; Ta 1.23 1.42 1.43; Ta -1.16 -1.59 1.46; Ta -1.71 1.30 1.37; Al 0.03 -2.39 -0.99; Ta 1.73 -1.54 1.33; Al 0.02 -0.23 -2.91; Al 2.85 1.84 -1.05; Al -2.94 1.83 -1.02; Ni -1.43 1.74 -3.00; Ta 0.05 -0.13 3.75; Ni 1.47 1.74 -3.04; Al -2.81 -2.41 -0.98; Ni -1.32 3.62 -0.91; Al 3.02 -2.42 -0.97; Ni -1.40 -2.25 -2.98; Ni 1.47 -2.26 -2.95; Ni 1.39 3.69 -0.92; Ta -0.01 3.95 1.35; Al -2.87 -0.25 -3.08; Al 2.92 -0.27 -3.09; Ni -4.30 -0.27 -0.99; Ta 4.06 1.26 1.34; Ta -4.01 -1.50 1.34; Ta -0.92 2.58 3.72; Ta -2.82 -0.14 3.68; Ta 2.91 -0.14 3.66; Ta 0.94 -2.85 3.70; Al 0.03 3.73 -2.97; Ta 1.97 2.59 3.76; Ta 2.88 3.90 1.31; Ta -1.94 -2.85 3.76; Ni -1.38 -0.24 -5.03; Ni 1.43 -0.25 -5.03; Al 0.02 1.78 -5.02; Al 0.03 -2.27 -5.00; Ni 4.30 1.78 -3.07; Al -2.82 3.79 -2.99; Al 2.87 3.80 -3.00; Ni -4.25 -2.30 -3.03; Ni 4.31 3.79 -0.95; Al -2.82 1.78 -5.04; Al 2.87 1.78 -5.06; Al -2.82 -2.28 -5.03; Ta 1.03 1.21 6.01; Al 2.88 -2.28 -5.03; Ta -0.94 -1.49 6.05; Ta -1.84 1.22 6.00; Ni -1.40 3.81 -5.01; Ni 1.45 3.80 -5.02; Ta 1.93 -1.50 6.03; Ta 4.83 2.56 3.70; Ni -4.27 -0.24 -5.08; Ta -4.80 -2.84 3.71; Al 0.02 -0.24 -7.06; Ta 5.75 3.89 1.32; Ta -0.01 3.88 6.00; Ta 3.89 1.21 5.99; Ta -3.80 -1.49 6.03; Ni -1.40 1.79 -7.05; Ni 1.45 1.79 -7.06; Ni -1.40 -2.26 -7.05; Ni 1.45 -2.26 -7.05; Al -2.82 -0.24 -7.06; Al 2.88 -0.24 -7.06; Ni 4.32 3.80 -5.01; Ta 2.86 3.89 6.00; Al 0.03 3.82 -7.05; Ta 0.35 -0.09 8.33; Ni 4.32 1.78 -7.06; Al -2.84 3.82 -7.05; Al 2.89 3.81 -7.05; Ni -4.27 -2.25 -7.05; Ta -2.52 -0.09 8.33; Ta -0.93 2.54 8.40; Ta 0.65 -2.92 8.33; Ta 3.21 -0.09 8.33; Ta 1.94 2.54 8.40; Ta -2.21 -2.92 8.33; Ta 5.72 3.88 5.99; Ni -1.40 -0.23 -9.08; Ni 1.45 -0.23 -9.08; Al 0.02 1.80 -9.08; Al 0.03 -2.26 -9.08; Ta 3.51 -2.92 8.33; Al -2.83 1.80 -9.08; Al 2.89 1.80 -9.08; Al -2.84 -2.25 -9.08; Al 2.89 -2.25 -9.07; Ta 4.80 2.54 8.40; Ni -4.27 -0.23 -9.08; Ni -1.41 -4.28 -9.08; Ni 1.46 -4.28 -9.07; Al -0.97 0.56 10.69; Ni 0.50 -1.50 10.63; Al 1.90 0.56 10.69; Ni -4.27 -4.27 -9.07; Ni 0.50 2.55 10.66; Ni -2.36 -1.50 10.63; Al 0.02 -0.22 -11.10; Ni -2.36 2.55 10.66; Ni 3.37 -1.50 10.63; Al -0.89 -3.56 10.69; Ni -1.41 1.81 -11.10; Ni 1.46 1.81 -11.10; Ni -1.40 -2.24 -11.10; Ni 1.46 -2.24 -11.10; Al 1.97 -3.56 10.69; Al -2.84 -0.22 -11.10; Ni 3.37 2.55 10.66; Al 2.89 -0.22 -11.10; Al 4.76 0.56 10.69; Al -3.75 -3.56 10.69; Al 0.03 -4.27 -11.09; Ni -4.27 1.81 -11.10; Ni -4.27 -2.24 -11.10; Al -2.84 -4.26 -11.09; Ni 0.49 0.49 12.69; Al -0.93 -1.51 12.68; Al 1.94 -1.51 12.68; Ni -2.37 0.49 12.69; Al -0.93 2.54 12.70; Al 1.93 2.54 12.70; Ni 3.36 0.50 12.69; Al -5.70 -4.26 -11.09; Ni 0.51 -3.51 12.70; Al -3.79 -1.51 12.68; Ni -2.35 -3.51 12.70; Ni 3.38 -3.51 12.70; Al 4.80 2.54 12.70"}, "run_times": ["relaxations with the learned potential PET-MAD, which propose the guest's sites, 3 runs (128 to 132 atoms): 69 to 181 s each on 16 vCPUs (AMD EPYC, Intel Xeon).", "r²SCAN relaxation, 18 runs (128 to 132 atoms): 86 to 2,749 s each on 8 vCPUs (AMD EPYC, AMD EPYC 9755, Intel Xeon).", "r²SCAN single point, with a search for lower electronic states, in the DFT code, 2 runs (128 to 132 atoms): 30 to 75 s each on one H200.", "r²SCAN single point, with a search for lower electronic states, in the DFT code, 8 runs (128 to 132 atoms): 279 to 3,939 s each on 16 vCPUs (AMD EPYC, Intel Xeon).", "PBEsol stresses of the perfect crystal, for its lattice, in the DFT code (2 atoms): 5 s on 16 vCPUs (AMD EPYC).", "PBEsol single point, with a search for lower electronic states, in the DFT code, 3 runs (128 to 132 atoms): 56 to 337 s each on 16 vCPUs (AMD EPYC).", "RPBE stresses of the perfect crystal, for its lattice, in the DFT code (2 atoms): 7 s on 16 vCPUs (AMD EPYC).", "RPBE single point, with a search for lower electronic states, in the DFT code, 3 runs (128 to 132 atoms): 67 to 615 s each on 16 vCPUs (AMD EPYC, Intel Xeon).", "PBEsol single point, with a search for lower electronic states, in the DFT code, 2 runs (132 atoms): 21 to 26 s each on one H200.", "RPBE single point, with a search for lower electronic states, in the DFT code, 2 runs (132 atoms): 22 to 28 s each on one H200.", "PBEsol single point, with a search for lower electronic states, in the DFT code, 2 runs (132 atoms): 28 to 38 s each on one H100.", "RPBE single point, with a search for lower electronic states, in the DFT code, 2 runs (132 atoms): 31 to 42 s each on one H100."]}